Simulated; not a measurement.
{"formula": "K2Cu2NpS4", "space_group": "C2/m", "property": "orbital make-up of the electronic states", "method": {"name": "r²SCAN, with Löwdin's projections of the states", "program": "our DFT code", "known_error": "In our tests on 61 crystals, our DFT code and VASP agreed within 0.05 eV on a centre and 1 point on a share nine times in ten, but another choice of orbitals often changes a share by 10 to 60% of itself, and typically moves a centre by 0.1 eV, or by 0.3 for an early metal's d and 0.7 for a metal's p."}, "notes": ["Our DFT code projects the states on free atoms' orbitals, made orthogonal by Löwdin's method, and our own script averages over energy, so counts and shares are approximate.", "A shell's centre is the mean energy of the middle 80% of its filled states, over all its element's atoms, and its marks are the means around their 10% and 90% points. Its count includes its share of the bonds, so a formally empty shell has one too.", "Energies are from the valence-band top, and states are counted down to −12 eV, or −17 for K 3p, Np 6d and S 3p. A shell may have gaps between its marks, so its centre is a mean and needn't be a level. Weight in a distant band can pull a mark far out, and the centre too.", "In reality the 5f states of Np are much changed by spin–orbit coupling and by correlation, which are left out, so their figures are only a rough guide.", "The shares of the highest filled and the lowest empty state are means over any states that are degenerate with them. Those within 0.3 eV can differ, since a flatter band nearby can outweigh that state.", "The rest of the states lies in shells that aren't named, such as most elements' outer s, or in no orbital, as between the atoms. Most metals' empty p shells aren't projected on, so their neighbours' counts and shares take in part of that weight.", "The d shell of Np is wide enough to take in part of the neighbours' states, so its weight in the filled states can be too high.", "The remaining notes are on the crystal's structure and ground state.", "A partly filled 5f shell has several states in r²SCAN, and a calculation can end in one that is up to 0.1 eV per atom above the lowest, with another gap and another ranking of the magnetic orders.", "The ground state's moments on neptunium are the spins alone, without the orbital moments that spin–orbit coupling brings. The real moments on neptunium, and their order, may be quite different, or they may vanish.", "r²SCAN puts the filled 5f levels of neptunium too high and the empty ones too low, so the real gap may be much wider than r²SCAN's.", "r²SCAN can choose the wrong magnetic order, or give one to a crystal that really has none."], "caution": "The crystal's structure or ground state is in some doubt; see the notes after the results.", "values": {"filled_shells": {"K 3p": {"electrons_per_atom": 6.0, "centre_eV": -14.45, "lower_mark_eV": -14.6, "upper_mark_eV": -14.2}, "Cu 3d": {"electrons_per_atom": 9.7, "centre_eV": -2.19, "lower_mark_eV": -3.9, "upper_mark_eV": -0.9}, "Np 6d": {"electrons_per_atom": 2.4, "centre_eV": null, "lower_mark_eV": null, "upper_mark_eV": -1.5}, "Np 5f": {"electrons_per_atom": 4.0, "centre_eV": -1.21, "lower_mark_eV": -2.7, "upper_mark_eV": -0.7}, "S 3p": {"electrons_per_atom": 4.8, "centre_eV": -3.34, "lower_mark_eV": -4.9, "upper_mark_eV": -1.0}}, "shares_within_0.3_eV_of_the_valence_band_top_percent": {"Cu 3d": 45, "S 3p": 43, "Np 5f": 7, "Np 6d": 3, "the rest": 2}, "shares_within_0.3_eV_of_the_conduction_band_bottom_percent": {"Np 5f": 79, "S 3p": 11, "Cu 3d": 4, "Np 6d": 3, "the rest": 4}, "shares_of_the_highest_filled_state_percent": {"S 3p": 46, "Cu 3d": 37, "Np 5f": 15, "the rest": 1}, "shares_of_the_lowest_empty_state_percent": {"Np 5f": 83, "S 3p": 8, "Cu 3d": 2, "the rest": 7}, "other_spins_edge_below_the_valence_band_top_eV": 0.13, "other_spins_edge_above_the_conduction_band_bottom_eV": 0.74, "top_and_bottom_have_opposite_spins": false}, "structure": {"cell": {"a": 14.307, "b": 3.946, "c": 7.553, "beta": 109.97}, "sites": [["K", "4i", 0.1361, 0, 0.5631], ["Cu", "4i", 0.3186, 0, 0.0135], ["Np", "2a", 0, 0, 0], ["S", "4i", 0.1997, 0, 0.1716], ["S", "4i", 0.478, 0, 0.2329]], "relaxed_in": "r²SCAN", "starting_structure": "a calculated one from the Alexandria database"}, "ground_state": {"method": "r²SCAN", "program": "our DFT code", "energy_above_hull_meV_per_atom": 0, "magnetic_order": "ferromagnetic", "kind_of_order_is_decided_in_this_method": false}, "notes_on_the_results": {"notes": ["Part of Np 6d lies far down, among the s bands, which pull its lower mark down to −13.1 eV, and can pull its centre too, which comes out at −5.04 eV, so neither is given as a value.", "The highest energy at which K 3p holds most of the states is −14.30 eV, and the next band begins 0.40 eV above that.", "The remaining notes are on the crystal's structure and ground state.", "The magnetic order is undecided, since the lowest states are too close to rank with confidence."]}, "run_times": {"this_property": ["Our DFT code, r²SCAN single point with density of states (9 atoms, 240 k-points, 5,000-point k-mesh for the density of states, spin-polarised): 5.0 min on 16 vCPUs (Intel Xeon)."]}}